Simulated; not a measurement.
{"formula": "Co2ZnGe", "space_group": "Fm-3m", "property": "phonon-limited electrical resistivity", "method": {"name": "An attempt at harmonic phonons and their coupling to each spin's electrons by linear response in PBEsol, without spin–orbit coupling, and then at the Boltzmann equation with the spins held as they came out, whose result our own script scales to the converged plasma energies", "program": "dft"}, "notes": ["Magnons and disorder of the spins are left out. They add to the resistivity and mix the two spins' currents, the more so the nearer the ordering temperature is, which isn't calculated here.", "These numbers are for spins that are held in order, which can itself make directions differ. If the real crystal orders only below 300 K, or not at all, then at 300 K its current isn't polarised, and any disordered moments may scatter more than the phonons do.", "It's in PBEsol since we don't run r²SCAN's linear response on magnets.", "The remaining notes are on the crystal's structure and ground state.", "r²SCAN puts the magnetic metals Cr, Fe and Co too low in energy beside many of their compounds, so one that has been made can seem unstable, most of all where that element is among its competing phases.", "r²SCAN can give a metal moments that are too large, or that the real one lacks, and can choose the wrong order."], "caution": "Some of these results are doubtful; see the notes after them.", "structure": {"cell": {"a": 5.691}, "sites": [["Co", "8c", 0.25, 0.25, 0.25], ["Zn", "4a", 0, 0, 0], ["Ge", "4b", 0.5, 0.5, 0.5]], "relaxed_in": "r²SCAN", "starting_structure": "a calculated one from the Materials Project"}, "values": {"resistivity_300K_microohm_cm": null}, "ground_state": {"method": "r²SCAN", "program": "dft", "energy_above_hull_meV_per_atom": 50, "magnetic_order": "antiferromagnetic"}, "notes_on_the_results": {"notes": ["No value is given. PBEsol loses or turns 60% of its moments, so the response would be of another state than the ground state's. Either state may be the real one.", "Its moments change by 25% with the smearing and k-points of the linear response, so they are too fragile for it. The run's numbers follow all the same. They may be far off.", "The DFT code relaxed the crystal again in PBEsol, starting from the ground state's magnetic order, where its volume is 1.7% smaller. The moments within its atoms' spheres are 60% below the ground state's. Linear response gave its harmonic phonons and their coupling to each spin's electrons, on a mesh that stands for a supercell 11 Å wide.", "With the spins held as they came out, the Boltzmann equation gives a perfect crystal 10.4 μΩ cm from phonons at 300 K, as the inverse of its mean conductivity. It is 10.2 in the plane of a and b, and 10.8 along c. The mean free path, weighted by the current, is 20.8 nm.", "Carriers, in PBEsol: those of each spin have a plasma energy of 2.92 eV and 0.26 states per eV per atom, with λ = 0.21 and λ_tr = 0.18. λ_tr counts each collision by how much it turns the current.", "The two spins conduct alike along every direction, so the current isn't polarised.", "By Drude's formula, the resistivity is scaled from the plasma energies on the Fermi surface's mesh to the converged ones. On half as many points along each axis of that mesh, it differs by up to 1%. For any spin that carries much of the current, the full mesh's density of states is within 3% of the converged one. The phonons' own mesh wasn't refined. At q = (0.5, 0.5, 0), q = (0.5, 0.5, 0.5), q = (1, 0, 0) and q = (1, 0, 0.5) in the reciprocal axes of the cell that is given, where a distortion would double the magnetic cell, the phonons are merely interpolated, so an instability there could be missed.", "The remaining notes are on the crystal's structure and ground state.", "In its magnetic order, a distortion strains the crystal by up to 2.1%, which is averaged out in the structure that is given."], "on_the_method": {"known_error": "It leaves out magnons and disorder of the spins, and in our tests it gave 0.24 to 0.79 times the measured resistivities of seven magnets that are ordered at 300 K, and Fe's current a polarisation of 21%, against 77% measured in a film (arXiv:2412.20531). Those runs had passed the checks that this one failed."}}, "run_times": {"this_property": ["PBEsol single point (8 atoms, 96 k-points, spin-polarised): 9 s on 4 vCPUs (Intel Xeon Platinum 8375C).", "PBEsol single point (8 atoms, 972 k-points, spin-polarised): 5 s on 16 vCPUs (AMD EPYC).", "PBEsol relaxation (8 atoms, 392 k-points, spin-polarised, 5 steps): 17 s on 4 vCPUs (Intel Xeon Platinum 8488C).", "PBEsol DFPT electron–phonon coupling with its ground state and Boltzmann resistivity (8 atoms, 486 k-points, 18-point q-mesh, 9,216-point fine k- and q-mesh, spin-polarised): 20 min on 60 vCPUs (AMD EPYC).", "Together these used 20 vCPU-hours."]}}